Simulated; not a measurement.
{"formula": "RbCl", "space_group": "Fm-3m", "property": "the optical frequencies, with the atoms that move in each", "method": {"name": "lattice dynamics at Γ, starting from the crystal as relaxed in AM05", "program": "VASP 6.6.1", "run_in": "AM05", "as_run": ["VASP calculated the vibrations at Γ from displacements in AM05, for the relaxed crystal."], "in_general": "The harmonic frequencies at the zone centre of the primitive cell are calculated in the ground state's own method and magnetic order, for a metal or an insulator. They leave out the longitudinal shift, anharmonicity and the rest of the zone, so they can't show that a crystal is stable. Against 15 or more crystals' measurements, r²SCAN's and HSE06's highest frequency was typically 2 or 3% off, more if soft. Our DFT code gives the force constants, or VASP the forces on displaced atoms, from which our own scripts take them. The scripts impose the crystal's symmetry and the acoustic sum rule, and find the modes."}, "notes": ["VASP calculated the vibrations at Γ from displacements in AM05, for the relaxed crystal."], "values": {"lowest_optical_vibration_at_Γ_in_cm⁻¹": 99, "highest_vibration_at_Γ_without_the_longitudinal_shift_in_cm⁻¹": 99}, "structure": {"cell": {"a": 6.66}, "sites": [["Rb", "4a", 0, 0, 0], ["Cl", "4b", 0.5, 0.5, 0.5]], "relaxed_in": "AM05", "starting_structure": "a measured one from the Crystallography Open Database"}, "notes_on_the_results": {"notes": ["Optical vibrations at Γ in cm⁻¹: 99 (×3). Its kinetic energy is 71% Cl and 29% Rb. In a polar crystal these are the transverse frequencies.", "Each element's frequency in cm⁻¹, if one of its atoms moved in every primitive cell, all in step, with the other atoms held, as a root mean square over sites and directions: Rb 54 and Cl 83. The root mean square of all the frequencies at Γ, with the three acoustic ones as zero, is 70 cm⁻¹."]}, "run_times": {"this_calculation": ["VASP, AM05 forces in one displaced cell for Γ phonons, 2 runs (2 atoms, 5×5×5 k-mesh): 28 to 35 s each on 16 vCPUs."]}}